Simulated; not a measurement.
{"formula": "Sc2MgIr4In", "space_group": "P4/mmm", "property": "phonon-limited electrical resistivity", "method": {"name": "Harmonic phonons and their coupling to the electrons by linear response in PBEsol, with spin–orbit coupling, and then the Boltzmann equation, whose result our own script scales to the converged plasma energy", "program": "dft", "known_error": "In our tests on 16 heavy metals it gave 0.6 to 1.3 times the measured resistivities, and typically 0.85 times."}, "notes": ["The mesh of phonons stands for a supercell 13 Å wide. The electrons' smearing of 0.4 eV, with which the phonons were calculated, can hide a weak charge-density wave. For the sums over the Fermi surface, the phonons and their coupling were interpolated onto a much denser mesh.", "The resistivity that is given without an axis is the inverse of the conductivity's mean over directions, the mean free path is a mean too, and the plasma energy a root mean square.", "The mean free path isn't scaled to the converged plasma energy, and its convergence with the mesh for the Fermi surface wasn't checked. With an eighth of the points on the mesh for the Fermi surface, the resistivity comes out within 1%, and the wire's differs by under 1%. The full mesh's density of states is within 3% of the converged one. The phonons' own mesh wasn't refined. At q = (0.5, 0, 0), q = (0.5, 0, 0.5), q = (0.5, 0.5, 0) and q = (0.5, 0.5, 0.5) in the reciprocal axes of the cell that is given, where a distortion would double the primitive cell, the phonons are merely interpolated, so an instability there could be missed.", "In our tests on 19 superconductors, which were without spin–orbit coupling, λ in PBEsol missed the value inferred from experiment by a factor of 1.4 on average.", "It's in PBEsol since we don't run r²SCAN's linear response with spin–orbit coupling."], "caution": "Some of these results are doubtful; see the notes after them.", "values": {"resistivity_300K_microohm_cm": 7.9, "resistivity_by_axis_300K_microohm_cm": {"a": 7.7, "c": 8.4}, "resistivity_rise_300K_percent_per_K": 0.36, "resistivity_77K_microohm_cm": 1.3, "resistivity_of_8nm_wire_along_best_of_three_axes_300K_microohm_cm": 24, "current_weighted_mean_free_path_300K_nm": 21, "drude_lifetime_300K_fs": 30, "electronic_thermal_conductivity_by_wiedemann_franz_300K_W_per_m_K": 92, "plasma_energy_eV": 4.5, "plasma_energy_by_axis_eV": {"a": 4.6, "c": 4.4}, "root_mean_square_fermi_speed_1e6_m_per_s": 0.63, "states_of_both_spins_at_fermi_level_per_eV_per_atom": 0.32, "electron_phonon_coupling_lambda": 0.14, "transport_electron_phonon_coupling": 0.14, "phonon_energy_below_which_half_of_the_transport_coupling_lies_meV": 14, "phonon_energy_below_which_half_of_the_resistivity_at_77K_lies_meV": 12}, "structure": {"cell": {"a": 4.501, "c": 6.36}, "sites": [["Sc", "1a", 0, 0, 0], ["Sc", "1d", 0.5, 0.5, 0.5], ["Mg", "1b", 0, 0, 0.5], ["Ir", "4i", 0, 0.5, 0.2551], ["In", "1c", 0.5, 0.5, 0]], "relaxed_in": "r²SCAN", "starting_structure": "a calculated one from the Open Quantum Materials Database"}, "ground_state": {"method": "r²SCAN", "program": "dft", "energy_above_hull_meV_per_atom": 1, "magnetic_order": "none"}, "notes_on_the_results": {"notes": ["The values aren't for the structure given, but for the one to which it relaxes again in PBEsol without spin–orbit coupling, where its volume is 1.6% smaller.", "In μΩ cm, the resistivity is 1207 times the transport coupling, λ_tr, over the square of the plasma energy in eV, times 0.96 for how fully 300 K excites the phonons, and times 1.01 for the rest: the current favours the states that scatter least, and the bands change within kT of the Fermi level. The rise with temperature and the value at 77 K are by Ziman's formula, which at 77 K lay 10 to 80% above the full Boltzmann equation in our tests.", "The wire is a square one along c, the best of three directions at right angles, whose walls scatter every electron diffusely. Wires in other directions may differ: in our two tests on cubic metals, they gave up to 7% more in NiAl, and about twice as much in ReO₃."]}, "run_times": {"this_property": ["PBEsol single point, 2 runs (8 atoms): 4 s (64 k-points) and 15 s (720 k-points) on 4 vCPUs (Intel Xeon).", "PBEsol relaxation (8 atoms, 294 k-points, 5 steps): 18 s on 4 vCPUs (Intel Xeon).", "PBEsol+SOC DFPT electron–phonon coupling with its ground state, Boltzmann resistivity and Eliashberg equations (8 atoms, 486 k-points, 18-point q-mesh, 9,216-point fine k- and q-mesh): 25 min on 60 vCPUs (Intel Xeon).", "Together these used 25 vCPU-hours."]}}